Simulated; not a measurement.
{"formula": "MgAl2Te2Se2", "space_group": "C2", "property": "orbital make-up of the electronic states", "method": {"name": "r²SCAN+rVV10, with Löwdin's projections of the states", "program": "our DFT code", "known_error": "In our tests on 61 crystals, our DFT code and VASP agreed within 0.05 eV on a centre and 1 point on a share nine times in ten, but another choice of orbitals often changes a share by 10 to 60% of itself, and typically moves a centre by 0.1 eV, or by 0.3 for an early metal's d and 0.7 for a metal's p."}, "notes": ["Our DFT code projects the states on free atoms' orbitals, made orthogonal by Löwdin's method, and our own script averages over energy, so counts and shares are approximate.", "A shell's centre is the mean energy of the middle 80% of its filled states, over all its element's atoms, and its marks are the means around their 10% and 90% points. Its count includes its share of the bonds, so a formally empty shell has one too.", "Energies are from the valence-band top, and states are counted down to −17 eV. A shell may have gaps between its marks, so its centre is a mean and needn't be a level. Weight in a distant band can pull a mark far out, and the centre too.", "The shares of the highest filled and the lowest empty state are means over any states that are degenerate with them. Those within 0.3 eV can differ, since a flatter band nearby can outweigh that state.", "These states are calculated without spin–orbit coupling, which would split Se 4p and Te 5p.", "The remaining notes are on the crystal's structure and ground state.", "The gap in r²SCAN+rVV10 is typically 20 to 30% too narrow, by our tests.", "With spin–orbit coupling a gap in r²SCAN+rVV10 is usually too narrow, so it needn't be nearer the real one than the gap without."], "caution": "Some of these results are doubtful; see the notes after them.", "values": {"filled_shells": {"Al 3p": {"electrons_per_atom": 1.8, "centre_eV": null, "lower_mark_eV": null, "upper_mark_eV": -1.4}, "Te 5s": {"electrons_per_atom": 1.7, "centre_eV": -10.48, "lower_mark_eV": -10.8, "upper_mark_eV": -6.8}, "Te 5p": {"electrons_per_atom": 4.6, "centre_eV": -1.78, "lower_mark_eV": -4.2, "upper_mark_eV": -0.4}, "Se 4p": {"electrons_per_atom": 4.8, "centre_eV": -2.44, "lower_mark_eV": -4.8, "upper_mark_eV": -0.7}}, "shares_within_0.3_eV_of_the_valence_band_top_percent": {"Te 5p": 79, "Se 4p": 12, "Al 3p": 3, "Te 5s": 2, "the rest": 3}, "shares_within_0.3_eV_of_the_conduction_band_bottom_percent": {"Al 3p": 39, "Se 4p": 10, "Te 5p": 3, "the rest": 49}, "shares_of_the_highest_filled_state_percent": {"Te 5p": 87, "Se 4p": 4, "Te 5s": 3, "Al 3p": 2, "the rest": 3}, "shares_of_the_lowest_empty_state_percent": {"Al 3p": 35, "Se 4p": 10, "Te 5p": 1, "the rest": 53}}, "structure": {"cell": {"a": 8.35, "b": 11.125, "c": 5.927, "beta": 133.2}, "sites": [["Mg", "2a", 0, 0, 0], ["Al", "2a", 0, 0.4936, 0], ["Al", "2b", 0, 0.7287, 0.5], ["Te", "4c", 0.2256, 0.3515, 0.4817], ["Se", "4c", 0.2258, 0.6212, 0.984]], "relaxed_in": "r²SCAN+rVV10", "starting_structure": "a calculated one from the Open Quantum Materials Database"}, "ground_state": {"method": "r²SCAN+rVV10", "program": "our DFT code", "energy_above_hull_meV_per_atom": 14, "magnetic_order": "none"}, "notes_on_the_results": {"notes": ["Part of Al 3p lies far down, among the s bands, which pull its lower mark down to −12.3 eV, and can pull its centre too, which comes out at −4.99 eV, so neither is given as a value.", "The rest of the states lies in shells that aren't named, such as most elements' outer s, or in no orbital, as between the atoms. At the conduction-band bottom it is so large that the named shells are a poor description. Most metals' empty p shells aren't projected on, so their neighbours' counts and shares take in part of that weight."]}, "run_times": {"this_property": ["Our DFT code, r²SCAN+rVV10 single point with density of states (7 atoms, 5×5×5 k-mesh, 11×11×11 k-mesh for the density of states): 37 s on 16 vCPUs (AMD EPYC)."]}}